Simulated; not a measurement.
{"formula": "Cs3CaCd2Br9", "space_group": "P-3m1", "property": "orbital make-up of the electronic states", "method": {"name": "r²SCAN+rVV10, with Löwdin's projections of the states", "program": "our DFT code", "known_error": "In our tests on 61 crystals, our DFT code and VASP agreed within 0.05 eV on a centre and 1 point on a share nine times in ten, but another choice of orbitals often changes a share by 10 to 60% of itself, and typically moves a centre by 0.1 eV, or by 0.3 for an early metal's d and 0.7 for a metal's p."}, "notes": ["Our DFT code projects the states on free atoms' orbitals, made orthogonal by Löwdin's method, and our own script averages over energy, so counts and shares are approximate.", "A shell's centre is the mean energy of the middle 80% of its filled states, over all its element's atoms, and its marks are the means around their 10% and 90% points. Its count includes its share of the bonds, so a formally empty shell has one too.", "In our tests against measurement (in arXiv:1505.05245 and arXiv:2007.11150), r²SCAN put the d states of Zn and Cd 1.6 to 3.2 eV too high.", "Energies are from the valence-band top, and states are counted down to −17 eV. A shell may have gaps between its marks, so its centre is a mean and needn't be a level. Weight in a distant band can pull a mark far out, and the centre too.", "The shares of the highest filled and the lowest empty state are means over any states that are degenerate with them. Those within 0.3 eV can differ, since a flatter band nearby can outweigh that state.", "The empty d shell of Ca is projected on for the shares, and not for the counts.", "The empty d shell of Cs isn't projected on, so the other atoms' shares take in part of that weight.", "The d shell of Ca is wide enough to take in part of the neighbours' states, so its weight in the filled states can be too high.", "These states are calculated without spin–orbit coupling, which would split Br 4p and Cs 5p.", "The remaining notes are on the crystal's structure and ground state.", "The gap of a halide in r²SCAN+rVV10 is typically 25 to 35% too narrow, by our tests."], "caution": "Some of these results are doubtful; see the notes after them.", "structure": {"cell": {"a": 7.843, "c": 9.61}, "sites": [["Cs", "1a", 0, 0, 0], ["Cs", "2d", "1/3", "2/3", 0.3303], ["Ca", "1b", 0, 0, 0.5], ["Cd", "2d", "1/3", "2/3", 0.8366], ["Br", "3e", 0.5, 0, 0], ["Br", "6i", 0.1695, 0.8305, 0.6706]], "relaxed_in": "r²SCAN+rVV10", "starting_structure": "a calculated one from the Alexandria database"}, "values": {"filled_shells": {"Cs 5p": {"electrons_per_atom": 6.0, "centre_eV": -6.49, "lower_mark_eV": -6.5, "upper_mark_eV": -6.4}, "Cd 4d": {"electrons_per_atom": 10.0, "centre_eV": -7.15, "lower_mark_eV": -7.4, "upper_mark_eV": -7.0}, "Br 4p": {"electrons_per_atom": 5.7, "centre_eV": -1.11, "lower_mark_eV": -2.8, "upper_mark_eV": -0.3}}, "shares_within_0.3_eV_of_the_valence_band_top_percent": {"Br 4p": 98, "Cd 4d": 1, "the rest": 1}, "shares_within_0.3_eV_of_the_conduction_band_bottom_percent": {"Br 4p": 13, "the rest": 87}, "shares_of_the_highest_filled_state_percent": {"Br 4p": 100}, "shares_of_the_lowest_empty_state_percent": {"Br 4p": 9, "the rest": 91}}, "ground_state": {"method": "r²SCAN+rVV10", "program": "our DFT code", "energy_above_hull_meV_per_atom": 13, "magnetic_order": "none"}, "notes_on_the_results": {"notes": ["The highest energy at which Cs 5p holds most of the states is −6.41 eV, and the next band begins 1.95 eV above that.", "The rest of the states lies in shells that aren't named, such as most elements' outer s, or in no orbital, as between the atoms. At the conduction-band bottom it is so large that the named shells are a poor description. Most metals' empty p shells aren't projected on, so their neighbours' counts and shares take in part of that weight."]}, "run_times": {"this_property": ["Our DFT code, r²SCAN+rVV10 single point with density of states, 2 runs (15 atoms, 48 k-points, 384-point k-mesh for the density of states): 17 to 24 s each on 16 vCPUs.", "Of these, the runs added for the analysis of the shells (methods run: r²SCAN+rVV10) used 6.4 vCPU-minutes.", "Of these, the runs added for the analysis of the band edges (methods run: r²SCAN+rVV10) used 4.5 vCPU-minutes.", "A calculation may also rest on runs that weren't added for it."]}}